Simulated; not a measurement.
{"formula": "Ba2Pd3GaSn4", "space_group": "P-4m2", "property": "orbital make-up of the electronic states", "method": {"name": "r²SCAN, with Löwdin's projections of the states", "program": "our DFT code", "known_error": "In our tests on 61 crystals, our DFT code and VASP agreed within 0.05 eV on a centre and 1 point on a share nine times in ten, but another choice of orbitals often changes a share by 10 to 60% of itself, and typically moves a centre by 0.1 eV, or by 0.3 for an early metal's d and 0.7 for a metal's p."}, "notes": ["Our DFT code projects the states on free atoms' orbitals, made orthogonal by Löwdin's method, and our own script averages over energy, so counts and shares are approximate.", "A shell's centre is the mean energy of the middle 80% of its filled states, over all its element's atoms, and its marks are the means around their 10% and 90% points. Its count includes its share of the bonds, so a formally empty shell has one too.", "Energies are from the Fermi level, and states are counted down to −12 eV, or −17 for Ba 5p, Ga 4s, Ga 4p, Sn 5s and Sn 5p. A shell may have gaps between its marks, so its centre is a mean and needn't be a level. Weight in a distant band can pull a mark far out, and the centre too.", "Densities of states are of both spins, and are converged to about 5%, except beside narrow peaks and in dips. Those at the Fermi level are averaged over about 0.1 eV, so beside a steep edge they take in its tail.", "The rest of the states lies in shells that aren't named, such as most elements' outer s, or in no orbital, as between the atoms. Most metals' empty p shells aren't projected on, so their neighbours' counts and shares take in part of that weight.", "The empty d shell of Ba is projected on for the shares, and not for the counts.", "The d shell of Ba is wide enough to take in part of the neighbours' states, so its weight at the Fermi level can be too high.", "These states are calculated without spin–orbit coupling, which would split Ba 5p and Sn 5p."], "values": {"filled_shells": {"Ba 5p": {"electrons_per_atom": 6.0, "centre_eV": -13.49, "lower_mark_eV": -13.6, "upper_mark_eV": -12.7}, "Pd 4d": {"electrons_per_atom": 9.4, "centre_eV": -3.05, "lower_mark_eV": -4.2, "upper_mark_eV": -1.8}, "Ga 4s": {"electrons_per_atom": 1.2, "centre_eV": -6.33, "lower_mark_eV": -9.2, "upper_mark_eV": -1.8}, "Ga 4p": {"electrons_per_atom": 2.3, "centre_eV": -3.46, "lower_mark_eV": -8.3, "upper_mark_eV": -0.7}, "Sn 5s": {"electrons_per_atom": 1.5, "centre_eV": -7.32, "lower_mark_eV": -9.2, "upper_mark_eV": -2.2}, "Sn 5p": {"electrons_per_atom": 2.9, "centre_eV": -2.6, "lower_mark_eV": -6.2, "upper_mark_eV": -0.4}}, "states_at_the_fermi_level_per_eV_per_atom": 0.43, "mean_states_per_eV_per_atom_in_ranges_from_the_fermi_level": {"−1.5 to 0 eV": 0.53, "−0.3 to 0 eV": 0.5, "0 to 0.3 eV": 0.4, "0 to 1.5 eV": 0.36}, "shares_at_the_fermi_level_percent": {"Sn 5p": 44, "Ba 5d": 21, "Pd 4d": 16, "Ga 4p": 5, "Sn 5s": 5, "Ga 4s": 2, "the rest": 7}, "states_at_the_fermi_level_per_eV_per_atom_of_its_element": {"Ba 5d": 0.44, "Pd 4d": 0.23, "Ga 4s": 0.076, "Ga 4p": 0.23, "Sn 5s": 0.052, "Sn 5p": 0.48}}, "structure": {"cell": {"a": 4.724, "c": 11.125}, "sites": [["Ba", "2g", 0, 0.5, 0.247], ["Pd", "1a", 0, 0, 0], ["Pd", "2g", 0, 0.5, 0.6237], ["Ga", "1b", 0.5, 0.5, 0], ["Sn", "1c", 0.5, 0.5, 0.5], ["Sn", "1d", 0, 0, 0.5], ["Sn", "2g", 0, 0.5, 0.8685]], "relaxed_in": "r²SCAN", "starting_structure": "a calculated one from the Alexandria database"}, "ground_state": {"method": "r²SCAN", "program": "our DFT code", "energy_above_hull_meV_per_atom": 38, "magnetic_order": "none"}, "notes_on_the_results": {"notes": ["Within 1.5 eV of the Fermi level the density of states, per eV and atom and averaged over about 0.1 eV, is highest (0.64) at −0.70 eV. Within 1.5 eV of the Fermi level it is lowest (0.18) at +1.25 eV."]}, "run_times": {"this_property": ["Our DFT code, r²SCAN single point with density of states, 2 runs (10 atoms, 256 k-points, 1,176-point k-mesh for the density of states): 44 to 55 s each on 16 vCPUs (AMD EPYC).", "Of these, the runs added for the analysis of the shells (methods run: r²SCAN) used 12 vCPU-minutes.", "Of these, the runs added for the analysis of the Fermi level (methods run: r²SCAN) used 15 vCPU-minutes.", "A calculation may also rest on runs that weren't added for it."]}}